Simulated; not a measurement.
{"formula": "CuZnP4O12", "space_group": "C2/c", "property": "infrared spectrum", "method": {"name": "r²SCAN, from the harmonic vibrations at Γ and the Born charges, with those charges from Berry phases, and with the electronic permittivity in HSE06", "program": "dft", "known_error": "In our tests of r²SCAN on 200 measured infrared and Raman lines of 41 crystals, half of the frequencies were within 1.6% and nine in ten within 7%, soft ones worst, but no intensity was compared with a measurement; none of those tests was on a magnet."}, "notes": ["In our tests HSE06's electronic permittivity was 5% below the measured one in MnO, and 7 to 25% below PBEsol+U's in four oxides.", "By symmetry, the optical modes are 25Ag + 26Bg, seen in Raman spectra alone; and 27Au + 27Bu, seen in infrared spectra alone.", "Only a few kinds of bond are examined in naming a mode's motion, so it may also stretch others.", "The lines are at their harmonic, transverse frequencies. Stability away from Γ wasn't calculated. Intensities are areas, averaged over directions and for a mole of the formula as it's written. A relative one has the largest as 100, and is null where symmetry forbids the line. Brackets give the direction of the field that is absorbed. Only the main shares of the kinetic energy are given.", "The remaining notes are on the crystal's structure and ground state.", "r²SCAN can choose the wrong magnetic order, or give one to a crystal that really has none."], "caution": "Some of these results are doubtful; see the notes after them.", "structure": {"cell": {"a": 12.212, "b": 8.182, "c": 9.649, "beta": 118.97}, "sites": [["Cu", "4c", 0.25, 0.25, 0], ["Zn", "4e", 0, 0.5563, 0.25], ["P", "8f", 0.0092, 0.2371, 0.474], ["P", "8f", 0.1954, 0.0009, 0.6945], ["O", "8f", 0.0402, 0.3827, 0.4108], ["O", "8f", 0.0377, 0.2546, 0.9091], ["O", "8f", 0.0884, 0.126, 0.1709], ["O", "8f", 0.1307, 0.1222, 0.5478], ["O", "8f", 0.2056, 0.4129, 0.8285], ["O", "8f", 0.2389, 0.0818, 0.8488]], "relaxed_in": "r²SCAN", "starting_structure": "a calculated one from the Materials Project"}, "values": {"infrared_active_lines": 54, "strongest_line_cm-1": 1021, "its_intensity_km_per_mol": 2314, "total_intensity_km_per_mol": 13100, "highest_polar_longitudinal_frequency_cm-1": 1369, "lines": [{"frequency_cm-1": 76, "symmetry": "Ag", "relative_intensity": null, "raman_active": true, "kinetic_energy": "O 91%", "motion": "bends P₄O₁₂ groups"}, {"frequency_cm-1": 80, "symmetry": "Bg", "relative_intensity": null, "raman_active": true, "kinetic_energy": "O 81%", "motion": "bends P₄O₁₂ groups"}, {"frequency_cm-1": 83, "symmetry": "Bu (⊥ b)", "relative_intensity": 4, "raman_active": false, "kinetic_energy": "O 40%, Zn 38%"}, {"frequency_cm-1": 84, "symmetry": "Ag", "relative_intensity": null, "raman_active": true, "kinetic_energy": "O 74%, P 21%", "motion": "turns P₄O₁₂ groups"}, {"frequency_cm-1": 89, "symmetry": "Bg", "relative_intensity": null, "raman_active": true, "kinetic_energy": "Zn 79%"}, {"frequency_cm-1": 100, "symmetry": "Au (∥ b)", "relative_intensity": 0, "raman_active": false, "kinetic_energy": "O 46%, P 30%, Cu 24%", "motion": "shifts P₄O₁₂ groups"}, {"frequency_cm-1": 107, "symmetry": "Bu (⊥ b)", "relative_intensity": 2, "raman_active": false, "kinetic_energy": "O 42%, Zn 41%"}, {"frequency_cm-1": 117, "symmetry": "Bg", "relative_intensity": null, "raman_active": true, "kinetic_energy": "O 71%, P 18%", "motion": "turns P₄O₁₂ groups"}, {"frequency_cm-1": 128, "symmetry": "Bu (⊥ b)", "relative_intensity": 0, "raman_active": false, "kinetic_energy": "O 42%, Cu 22%, P 19%"}, {"frequency_cm-1": 130, "symmetry": "Au (∥ b)", "relative_intensity": 0, "raman_active": false, "kinetic_energy": "O 55%, Cu 29%, P 17%"}, {"frequency_cm-1": 139, "symmetry": "Bg", "relative_intensity": null, "raman_active": true, "kinetic_energy": "O 72%, P 27%", "motion": "turns P₄O₁₂ groups"}, {"frequency_cm-1": 141, "symmetry": "Au (∥ b)", "relative_intensity": 0, "raman_active": false, "kinetic_energy": "O 39%, Cu 37%, P 19%"}, {"frequency_cm-1": 147, "symmetry": "Ag", "relative_intensity": null, "raman_active": true, "kinetic_energy": "O 55%, P 24%, Zn 22%", "motion": "turns P₄O₁₂ groups"}, {"frequency_cm-1": 151, "symmetry": "Au (∥ b)", "relative_intensity": 0, "raman_active": false, "kinetic_energy": "O 39%, Cu 31%, Zn 19%"}, {"frequency_cm-1": 153, "symmetry": "Bg", "relative_intensity": null, "raman_active": true, "kinetic_energy": "O 45%, Zn 44%"}, {"frequency_cm-1": 156, "symmetry": "Bg", "relative_intensity": null, "raman_active": true, "kinetic_energy": "O 68%, P 20%"}, {"frequency_cm-1": 163, "symmetry": "Bu (⊥ b)", "relative_intensity": 1, "raman_active": false, "kinetic_energy": "Cu 54%, O 40%"}, {"frequency_cm-1": 165, "symmetry": "Ag", "relative_intensity": null, "raman_active": true, "kinetic_energy": "Zn 43%, O 43%"}, {"frequency_cm-1": 166, "symmetry": "Bu (⊥ b)", "relative_intensity": 2, "raman_active": false, "kinetic_energy": "Cu 56%, O 36%"}, {"frequency_cm-1": 176, "symmetry": "Bu (⊥ b)", "relative_intensity": 3, "raman_active": false, "kinetic_energy": "O 61%, Zn 32%"}, {"frequency_cm-1": 178, "symmetry": "Au (∥ b)", "relative_intensity": 0, "raman_active": false, "kinetic_energy": "O 73%", "motion": "bends P₄O₁₂ groups"}, {"frequency_cm-1": 203, "symmetry": "Bu (⊥ b)", "relative_intensity": 4, "raman_active": false, "kinetic_energy": "O 45%, Cu 30%"}, {"frequency_cm-1": 205, "symmetry": "Ag", "relative_intensity": null, "raman_active": true, "kinetic_energy": "O 75%"}, {"frequency_cm-1": 207, "symmetry": "Bg", "relative_intensity": null, "raman_active": true, "kinetic_energy": "O 78%", "motion": "bends P₄O₁₂ groups"}, {"frequency_cm-1": 211, "symmetry": "Ag", "relative_intensity": null, "raman_active": true, "kinetic_energy": "O 63%, P 34%", "motion": "bends P₄O₁₂ groups"}, {"frequency_cm-1": 215, "symmetry": "Au (∥ b)", "relative_intensity": 1, "raman_active": false, "kinetic_energy": "Cu 66%, O 25%"}, {"frequency_cm-1": 224, "symmetry": "Au (∥ b)", "relative_intensity": 0, "raman_active": false, "kinetic_energy": "O 69%, Cu 20%", "motion": "bends P₄O₁₂ groups"}, {"frequency_cm-1": 227, "symmetry": "Ag", "relative_intensity": null, "raman_active": true, "kinetic_energy": "O 88%", "motion": "bends P₄O₁₂ groups"}, {"frequency_cm-1": 232, "symmetry": "Bu (⊥ b)", "relative_intensity": 4, "raman_active": false, "kinetic_energy": "O 42%, Cu 42%"}, {"frequency_cm-1": 235, "symmetry": "Au (∥ b)", "relative_intensity": 6, "raman_active": false, "kinetic_energy": "O 44%, Zn 33%, Cu 16%"}, {"frequency_cm-1": 245, "symmetry": "Bg", "relative_intensity": null, "raman_active": true, "kinetic_energy": "O 73%, Zn 18%", "motion": "bends P₄O₁₂ groups"}, {"frequency_cm-1": 264, "symmetry": "Au (∥ b)", "relative_intensity": 0, "raman_active": false, "kinetic_energy": "O 81%", "motion": "bends P₄O₁₂ groups"}, {"frequency_cm-1": 271, "symmetry": "Ag", "relative_intensity": null, "raman_active": true, "kinetic_energy": "O 76%, P 17%", "motion": "bends P₄O₁₂ groups"}, {"frequency_cm-1": 273, "symmetry": "Bu (⊥ b)", "relative_intensity": 6, "raman_active": false, "kinetic_energy": "O 74%, Cu 20%", "motion": "bends P₄O₁₂ groups"}, {"frequency_cm-1": 276, "symmetry": "Bg", "relative_intensity": null, "raman_active": true, "kinetic_energy": "O 72%, P 25%", "motion": "bends P₄O₁₂ groups"}, {"frequency_cm-1": 287, "symmetry": "Bu (⊥ b)", "relative_intensity": 0, "raman_active": false, "kinetic_energy": "O 93%", "motion": "bends P₄O₁₂ groups"}, {"frequency_cm-1": 316, "symmetry": "Au (∥ b)", "relative_intensity": 0, "raman_active": false, "kinetic_energy": "O 81%", "motion": "bends P₄O₁₂ groups"}, {"frequency_cm-1": 316, "symmetry": "Bg", "relative_intensity": null, "raman_active": true, "kinetic_energy": "O 85%", "motion": "bends P₄O₁₂ groups"}, {"frequency_cm-1": 322, "symmetry": "Bu (⊥ b)", "relative_intensity": 2, "raman_active": false, "kinetic_energy": "O 90%", "motion": "bends P₄O₁₂ groups"}, {"frequency_cm-1": 329, "symmetry": "Au (∥ b)", "relative_intensity": 2, "raman_active": false, "kinetic_energy": "O 90%", "motion": "bends P₄O₁₂ groups"}, {"frequency_cm-1": 331, "symmetry": "Ag", "relative_intensity": null, "raman_active": true, "kinetic_energy": "O 89%", "motion": "bends P₄O₁₂ groups"}, {"frequency_cm-1": 336, "symmetry": "Bu (⊥ b)", "relative_intensity": 0, "raman_active": false, "kinetic_energy": "O 90%", "motion": "bends P₄O₁₂ groups"}, {"frequency_cm-1": 343, "symmetry": "Au (∥ b)", "relative_intensity": 5, "raman_active": false, "kinetic_energy": "O 89%", "motion": "bends P₄O₁₂ groups"}, {"frequency_cm-1": 351, "symmetry": "Bg", "relative_intensity": null, "raman_active": true, "kinetic_energy": "O 80%", "motion": "bends P₄O₁₂ groups"}, {"frequency_cm-1": 360, "symmetry": "Ag", "relative_intensity": null, "raman_active": true, "kinetic_energy": "O 89%", "motion": "bends P₄O₁₂ groups"}, {"frequency_cm-1": 363, "symmetry": "Ag", "relative_intensity": null, "raman_active": true, "kinetic_energy": "O 85%", "motion": "bends P₄O₁₂ groups"}, {"frequency_cm-1": 368, "symmetry": "Bu (⊥ b)", "relative_intensity": 0, "raman_active": false, "kinetic_energy": "O 82%", "motion": "bends P₄O₁₂ groups"}, {"frequency_cm-1": 375, "symmetry": "Au (∥ b)", "relative_intensity": 2, "raman_active": false, "kinetic_energy": "O 82%", "motion": "bends P₄O₁₂ groups"}, {"frequency_cm-1": 378, "symmetry": "Bg", "relative_intensity": null, "raman_active": true, "kinetic_energy": "O 78%, P 20%", "motion": "bends P₄O₁₂ groups"}, {"frequency_cm-1": 394, "symmetry": "Ag", "relative_intensity": null, "raman_active": true, "kinetic_energy": "O 68%, P 28%", "motion": "bends P₄O₁₂ groups"}, {"frequency_cm-1": 401, "symmetry": "Bg", "relative_intensity": null, "raman_active": true, "kinetic_energy": "O 74%, P 26%", "motion": "bends P₄O₁₂ groups"}, {"frequency_cm-1": 408, "symmetry": "Bu (⊥ b)", "relative_intensity": 1, "raman_active": false, "kinetic_energy": "O 76%, P 16%", "motion": "bends P₄O₁₂ groups"}, {"frequency_cm-1": 412, "symmetry": "Au (∥ b)", "relative_intensity": 0, "raman_active": false, "kinetic_energy": "O 81%", "motion": "bends P₄O₁₂ groups"}, {"frequency_cm-1": 422, "symmetry": "Bg", "relative_intensity": null, "raman_active": true, "kinetic_energy": "O 92%", "motion": "bends P₄O₁₂ groups"}, {"frequency_cm-1": 437, "symmetry": "Ag", "relative_intensity": null, "raman_active": true, "kinetic_energy": "O 56%, P 44%", "motion": "bends P₄O₁₂ groups"}, {"frequency_cm-1": 439, "symmetry": "Bg", "relative_intensity": null, "raman_active": true, "kinetic_energy": "O 57%, P 43%", "motion": "bends P₄O₁₂ groups"}, {"frequency_cm-1": 442, "symmetry": "Ag", "relative_intensity": null, "raman_active": true, "kinetic_energy": "O 96%", "motion": "bends P₄O₁₂ groups"}, {"frequency_cm-1": 449, "symmetry": "Bu (⊥ b)", "relative_intensity": 4, "raman_active": false, "kinetic_energy": "O 52%, P 42%", "motion": "bends P₄O₁₂ groups"}, {"frequency_cm-1": 456, "symmetry": "Au (∥ b)", "relative_intensity": 4, "raman_active": false, "kinetic_energy": "O 51%, P 45%", "motion": "bends P₄O₁₂ groups"}, {"frequency_cm-1": 483, "symmetry": "Bu (⊥ b)", "relative_intensity": 24, "raman_active": false, "kinetic_energy": "O 69%, P 30%", "motion": "bends P₄O₁₂ groups"}, {"frequency_cm-1": 495, "symmetry": "Au (∥ b)", "relative_intensity": 27, "raman_active": false, "kinetic_energy": "O 65%, P 33%", "motion": "bends P₄O₁₂ groups"}, {"frequency_cm-1": 509, "symmetry": "Ag", "relative_intensity": null, "raman_active": true, "kinetic_energy": "O 71%, P 28%", "motion": "bends P₄O₁₂ groups"}, {"frequency_cm-1": 517, "symmetry": "Au (∥ b)", "relative_intensity": 3, "raman_active": false, "kinetic_energy": "O 89%", "motion": "bends P₄O₁₂ groups"}, {"frequency_cm-1": 520, "symmetry": "Bu (⊥ b)", "relative_intensity": 3, "raman_active": false, "kinetic_energy": "O 73%, P 26%", "motion": "bends P₄O₁₂ groups"}, {"frequency_cm-1": 531, "symmetry": "Bg", "relative_intensity": null, "raman_active": true, "kinetic_energy": "O 76%, P 23%", "motion": "bends P₄O₁₂ groups"}, {"frequency_cm-1": 541, "symmetry": "Bu (⊥ b)", "relative_intensity": 17, "raman_active": false, "kinetic_energy": "O 77%, P 19%", "motion": "bends P₄O₁₂ groups"}, {"frequency_cm-1": 551, "symmetry": "Ag", "relative_intensity": null, "raman_active": true, "kinetic_energy": "O 77%, P 23%", "motion": "bends P₄O₁₂ groups"}, {"frequency_cm-1": 554, "symmetry": "Bg", "relative_intensity": null, "raman_active": true, "kinetic_energy": "O 81%, P 19%", "motion": "bends P₄O₁₂ groups"}, {"frequency_cm-1": 563, "symmetry": "Au (∥ b)", "relative_intensity": 3, "raman_active": false, "kinetic_energy": "O 69%, P 27%", "motion": "bends P₄O₁₂ groups"}, {"frequency_cm-1": 578, "symmetry": "Au (∥ b)", "relative_intensity": 0, "raman_active": false, "kinetic_energy": "O 68%, P 31%", "motion": "bends P₄O₁₂ groups"}, {"frequency_cm-1": 582, "symmetry": "Bu (⊥ b)", "relative_intensity": 1, "raman_active": false, "kinetic_energy": "O 70%, P 28%", "motion": "bends P₄O₁₂ groups"}, {"frequency_cm-1": 601, "symmetry": "Bg", "relative_intensity": null, "raman_active": true, "kinetic_energy": "O 84%, P 16%", "motion": "bends P₄O₁₂ groups"}, {"frequency_cm-1": 616, "symmetry": "Ag", "relative_intensity": null, "raman_active": true, "kinetic_energy": "O 83%, P 16%", "motion": "bends P₄O₁₂ groups"}, {"frequency_cm-1": 654, "symmetry": "Bg", "relative_intensity": null, "raman_active": true, "kinetic_energy": "O 54%, P 46%", "motion": "stretches P–O symmetrically"}, {"frequency_cm-1": 679, "symmetry": "Ag", "relative_intensity": null, "raman_active": true, "kinetic_energy": "O 54%, P 46%", "motion": "stretches P–O symmetrically"}, {"frequency_cm-1": 703, "symmetry": "Au (∥ b)", "relative_intensity": 0, "raman_active": false, "kinetic_energy": "P 63%, O 37%", "motion": "stretches P–O"}, {"frequency_cm-1": 712, "symmetry": "Bu (⊥ b)", "relative_intensity": 8, "raman_active": false, "kinetic_energy": "P 61%, O 38%", "motion": "stretches P–O"}, {"frequency_cm-1": 726, "symmetry": "Bu (⊥ b)", "relative_intensity": 12, "raman_active": false, "kinetic_energy": "O 51%, P 49%", "motion": "stretches P–O"}, {"frequency_cm-1": 742, "symmetry": "Au (∥ b)", "relative_intensity": 1, "raman_active": false, "kinetic_energy": "O 54%, P 46%", "motion": "stretches P–O"}, {"frequency_cm-1": 776, "symmetry": "Ag", "relative_intensity": null, "raman_active": true, "kinetic_energy": "P 72%, O 28%", "motion": "stretches P–O"}, {"frequency_cm-1": 807, "symmetry": "Bg", "relative_intensity": null, "raman_active": true, "kinetic_energy": "P 72%, O 28%", "motion": "stretches P–O"}, {"frequency_cm-1": 901, "symmetry": "Bg", "relative_intensity": null, "raman_active": true, "kinetic_energy": "O 87%", "motion": "stretches P–O antisymmetrically"}, {"frequency_cm-1": 901, "symmetry": "Ag", "relative_intensity": null, "raman_active": true, "kinetic_energy": "O 87%", "motion": "stretches P–O antisymmetrically"}, {"frequency_cm-1": 976, "symmetry": "Bu (⊥ b)", "relative_intensity": 97, "raman_active": false, "kinetic_energy": "O 79%, P 21%", "motion": "stretches P–O"}, {"frequency_cm-1": 986, "symmetry": "Au (∥ b)", "relative_intensity": 1, "raman_active": false, "kinetic_energy": "O 76%, P 24%", "motion": "stretches P–O"}, {"frequency_cm-1": 1010, "symmetry": "Bu (⊥ b)", "relative_intensity": 18, "raman_active": false, "kinetic_energy": "O 77%, P 23%", "motion": "stretches P–O"}, {"frequency_cm-1": 1021, "symmetry": "Au (∥ b)", "relative_intensity": 100, "raman_active": false, "kinetic_energy": "O 78%, P 21%", "motion": "stretches P–O"}, {"frequency_cm-1": 1040, "symmetry": "Bg", "relative_intensity": null, "raman_active": true, "kinetic_energy": "O 68%, P 32%", "motion": "stretches P–O"}, {"frequency_cm-1": 1044, "symmetry": "Ag", "relative_intensity": null, "raman_active": true, "kinetic_energy": "O 68%, P 32%", "motion": "stretches P–O"}, {"frequency_cm-1": 1056, "symmetry": "Ag", "relative_intensity": null, "raman_active": true, "kinetic_energy": "O 95%", "motion": "stretches P–O"}, {"frequency_cm-1": 1060, "symmetry": "Bg", "relative_intensity": null, "raman_active": true, "kinetic_energy": "O 95%", "motion": "stretches P–O"}, {"frequency_cm-1": 1083, "symmetry": "Bu (⊥ b)", "relative_intensity": 21, "raman_active": false, "kinetic_energy": "O 76%, P 24%", "motion": "stretches P–O"}, {"frequency_cm-1": 1085, "symmetry": "Au (∥ b)", "relative_intensity": 0, "raman_active": false, "kinetic_energy": "O 77%, P 23%", "motion": "stretches P–O"}, {"frequency_cm-1": 1106, "symmetry": "Bu (⊥ b)", "relative_intensity": 19, "raman_active": false, "kinetic_energy": "O 77%, P 23%", "motion": "stretches P–O"}, {"frequency_cm-1": 1129, "symmetry": "Bg", "relative_intensity": null, "raman_active": true, "kinetic_energy": "O 69%, P 31%", "motion": "stretches P–O"}, {"frequency_cm-1": 1132, "symmetry": "Au (∥ b)", "relative_intensity": 3, "raman_active": false, "kinetic_energy": "O 78%, P 22%", "motion": "stretches P–O"}, {"frequency_cm-1": 1153, "symmetry": "Ag", "relative_intensity": null, "raman_active": true, "kinetic_energy": "O 67%, P 33%", "motion": "stretches P–O"}, {"frequency_cm-1": 1245, "symmetry": "Ag", "relative_intensity": null, "raman_active": true, "kinetic_energy": "O 63%, P 37%", "motion": "stretches P–O"}, {"frequency_cm-1": 1259, "symmetry": "Bu (⊥ b)", "relative_intensity": 40, "raman_active": false, "kinetic_energy": "O 62%, P 38%", "motion": "stretches P–O antisymmetrically"}, {"frequency_cm-1": 1260, "symmetry": "Au (∥ b)", "relative_intensity": 19, "raman_active": false, "kinetic_energy": "O 61%, P 39%", "motion": "stretches P–O"}, {"frequency_cm-1": 1273, "symmetry": "Bg", "relative_intensity": null, "raman_active": true, "kinetic_energy": "O 58%, P 42%", "motion": "stretches P–O antisymmetrically"}, {"frequency_cm-1": 1287, "symmetry": "Bu (⊥ b)", "relative_intensity": 63, "raman_active": false, "kinetic_energy": "O 59%, P 41%", "motion": "stretches P–O antisymmetrically"}, {"frequency_cm-1": 1311, "symmetry": "Ag", "relative_intensity": null, "raman_active": true, "kinetic_energy": "O 59%, P 41%", "motion": "stretches P–O antisymmetrically"}, {"frequency_cm-1": 1313, "symmetry": "Bg", "relative_intensity": null, "raman_active": true, "kinetic_energy": "O 59%, P 40%", "motion": "stretches P–O antisymmetrically"}, {"frequency_cm-1": 1333, "symmetry": "Au (∥ b)", "relative_intensity": 25, "raman_active": false, "kinetic_energy": "O 59%, P 41%", "motion": "stretches P–O antisymmetrically"}]}, "ground_state": {"method": "r²SCAN", "program": "dft", "energy_above_hull_meV_per_atom": 8, "magnetic_order": "antiferromagnetic"}, "notes_on_the_results": {"notes": ["The second strongest line, at 976 cm⁻¹, is 97% as strong as the strongest, so a small error could make them change places.", "The Born charges, as means over directions and each element's atoms, are 2.31 for Cu, 2.58 for Zn, 3.68 for P and −1.63 for O. A line's dipole needn't follow from the mean Born charges, since their principal values run from 1.85 to 2.80 for Cu and from −3.26 to −0.86 for O.", "The remaining notes are on the crystal's structure and ground state.", "Without a U, the gap in r²SCAN of a compound with moments on an open d shell can be several times too narrow."]}, "run_times": {"this_property": ["r²SCAN finite-difference Γ-point phonons with their ground state (36 atoms, 60 k-points, spin-polarised): 58 min on 16 vCPUs (Intel Xeon).", "r²SCAN single point with Berry-phase polarisation, 55 runs (36 atoms, 5×5×5 k-mesh, spin-polarised): 55 s to 3.2 min each on 16 vCPUs, summing to 1.8 h.", "HSE06 single point (36 atoms, 18 k-points, spin-polarised): 2.1 min on 16 vCPUs (Intel Xeon).", "HSE06 DFPT permittivity and Born charges with their ground state (36 atoms, 18 k-points, further k-points of its own for the field's response, spin-polarised): 22 min on 32 vCPUs (Intel Xeon).", "Together these used 57 vCPU-hours."]}}